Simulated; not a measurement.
{"formula": "Ba3CrN3", "space_group": "P6_3/m", "property": "electric field gradients and quadrupole couplings", "method": {"name": "r²SCAN", "program": "dft", "known_error": "In our tests on 74 crystals, 83 quadrupole couplings of various elements lay typically 10% from the measured ones, and within 25% four times in five, though small ones can be far off."}, "notes": ["The gradients are for atoms at rest. Vzz is the tensor's principal value of largest size. A coupling is the size of eQVzz/h, for the isotope's tabulated quadrupole moment Q (Stone, IAEA, INDC(NDS)-0833, 2021)."], "caution": "Some of these results are doubtful; see the notes after them.", "structure": {"cell": {"a": 8.344, "c": 5.439}, "sites": [["Ba", "6h", 0.3614, 0.0795, 0.25], ["Cr", "2c", "1/3", "2/3", 0.25], ["N", "6h", 0.1353, 0.68, 0.25]], "relaxed_in": "r²SCAN", "starting_structure": "a calculated one from the Materials Project"}, "values": {"sites": {"Ba": {"Vzz_1e21_V_per_m2": 5.47, "asymmetry": 0.3, "isotope": "137Ba", "quadrupole_coupling_size_MHz": 31.2, "highest_NQR_line_MHz": 15.8}, "Cr": {"Vzz_1e21_V_per_m2": 12.8, "asymmetry": 0.0, "isotope": "53Cr", "quadrupole_coupling_size_MHz": 46.6, "highest_NQR_line_MHz": 23.3}, "N": {"Vzz_1e21_V_per_m2": 3.9, "asymmetry": 0.42, "Vzz_axis": "along c", "isotope": "14N", "quadrupole_coupling_size_MHz": 1.93, "highest_NQR_line_MHz": 1.65}}}, "ground_state": {"method": "r²SCAN", "program": "dft", "energy_above_hull_meV_per_atom": 0, "magnetic_order": "none"}, "notes_on_the_results": {"notes": ["By Löwdin's projections, N's p orbital along the axis of Vzz holds 1.25 electrons, and the two across it 1.40 each on average. These counts move charge from anions to cations, so they compare only between sites with like neighbours, and to about 0.03 electron. So small an imbalance says little about the gradient.", "At Ba and Cr, a coarser mesh of k-points may change the gradient by up to a quarter, or by 0.04 × 10²¹ V/m² where it is small.", "The remaining notes are on the crystal's structure and ground state.", "The ground state's bands, in r²SCAN, touch or overlap only slightly, and that functional can close a real gap."]}, "run_times": {"this_property": ["r²SCAN single point with electric field gradients, 2 runs (14 atoms): 5 s (324 k-points) and 7 s (768 k-points) on 16 vCPUs (AMD EPYC).", "r²SCAN single point (14 atoms, 324 k-points): 11 s on 16 vCPUs (Intel Xeon).", "Together these used 6.1 vCPU-minutes."]}}